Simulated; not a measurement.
{"reaction": "[MoO₃(C₃H₂O₄)(H₂O)]²⁻ + C₃H₄O₄ ⇌ [MoO₂(C₃H₂O₄)(C₃H₃O₄)(OH)]²⁻ + H₂O", "what": "Exchange of hydroxide, oxide or water for C₃H₄O₄, to give Mo(VI) with 2 × malonate, at a net charge of −2", "ligand": {"name": "malonate", "as_a_neutral_molecule": "C₃H₄O₄", "SMILES_without_its_movable_protons,_and_with_its_donors_numbered": "[O-:1]C(=[O:2])CC([O-:3])=[O:4]"}, "about": "An equilibrium in water at 25 °C and infinite dilution, of the sort that decides what wet etches, cleans and polishes dissolve and keep in solution. A complex here has one central atom, and is given in its lowest form found, with whatever number of bound waters that has. Ions and ligands are crossed to fill series, so many of these species would really precipitate, polymerise or react further, or form too slowly to be seen, and none of that is considered.", "series": ["Exchange of hydroxide, oxide or water for C₃H₄O₄, to give M(VI) with 2 × malonate, at a net charge of −2", "Exchange of hydroxide, oxide or water for L, with a charge of 0, to give Mo(VI) with 2 × L, at a net charge of −2", "Exchange of hydroxide, oxide or water for C₃H₄O₄, to give Mo(VI) with n × malonate, at a net charge of −2", "Exchange of hydroxide, oxide or water for C₃H₄O₄, to give Mo(VI) with 2 × malonate, at a net charge of q"], "method": {"solvent": "There are two models of the water, both inside a continuum. The fuller one gives each solute 12 explicit outer waters, beyond any that are bound to its centre. The other has no outer waters. The continuum has no hydrogen bonds, and hydrates small or highly charged ions too weakly, so without outer waters a reaction that neutralises charge is often too favourable by many powers of ten.", "structures": "The learned potential OrbMol-v2, with a cheap continuum and corrections from DFT, searched the number of bound waters, the donors, the protons' places, the shape and the conformation. The lowest forms were then relaxed in B3LYP-D4 by PySCF, in C-PCM water with SMD's radii, with def2-SVP on H to F, def2-TZVP on heavier atoms (less the main groups' f functions), and diffuse functions on N, chalcogens and halogens. They were ranked by their free energy in ωB97M-V, the main method, less 8 kJ/mol for each bound water, which is our estimate of its gain from outer waters. The lowest was given outer waters, as were any close second and any likely form with one or two more bound waters, which may last only among outer ones. The lowest of those was then taken, by that method and the potential's vibrations, or by DFT's own where those were in doubt. It's used in every method. The model with no outer waters uses the form from which that cluster was begun, which needn't be its own lowest. Except under its clusters, a species is described below as it is with no outer waters.", "outer_waters": "The learned potential searched about 250 arrangements of the outer waters on that form, and B3LYP-D4 relaxed the whole of the likeliest cluster in which the solute keeps its protons and ligands. Its vibrations are from one-sided differences of DFT's forces, less the potential's estimate of their anharmonic error. A solute X has the chemical potential of X(H₂O)₁₂, less that of (H₂O)₁₂ at a twelfth of the liquid's concentration. One minimum so stands for the liquid's many arrangements. Bound waters may come off as it relaxes, which leaves more than 12 outer ones, and those further ones are subtracted at water's own chemical potential. The solute's conformation isn't searched again among the waters, so it may keep an inner hydrogen bond that they would really open. A free ligand, or an ion with only water's ligands, usually has the mean of two or three independent searches. Any CCSD(T) value with outer waters is ωB97M-V's, plus what CCSD(T) changes in the reaction without them, in which each proton is for this counted as H₃O⁺ less H₂O. There is none if a species has another form among the waters.", "free_energies": "All methods share the terms for nuclear motion: a rigid rotor with B3LYP-D4's unscaled harmonic vibrations, from differences of its forces, with Grimme's free-rotor entropy for modes under about 100 cm⁻¹. Small imaginary wavenumbers, which waters' nearly free turns often give, count as real. The terms include the spin's multiplicity and the symmetry number, which for a complex and its clusters is that of its donors on the nearest ideal polyhedron, halved if it's chiral and its ligand isn't. A linear complex has the whole molecule's, if that is larger. Other forms, conformers and orbital degeneracy aren't counted. Solutes are at 1 mol/L, and water is the pure liquid.", "stand_ins": "So it searched again, with a closed-shell element standing in for the centre, for the forms and outer waters of [MoO₃(C₃H₂O₄)(H₂O)]²⁻, and for the forms and outer waters of [MoO₂(C₃H₂O₄)(C₃H₃O₄)(OH)]²⁻. DFT relaxed both results with the real element, and the second was taken if it was clearly lower or a new form.", "open_forms": "Where one of the free ligand's lowest forms was closed by a hydrogen bond from an acidic OH, its open conformers were searched too, and the lowest was also given outer waters, unless it lay far higher.", "energies": "Final energies are single points by PySCF, in the def2-TZVPD basis with density fitting, in SMD's continuum of water at 25 °C, with SMD18's radii for Br and I and at least 2 Å for each metal. Elements past Kr have def2's scalar-relativistic core potentials, and there is no other relativity, no spin–orbit coupling and no counterpoise correction. The second continuum is C-PCM, with 1.2 times the van der Waals radii (1.32 Å for H, and at least 2.4 Å for metals) and no surface tensions. The values in a vacuum are on the same structures. There most ions with two or more negative charges don't bind their last electrons, which only the basis holds in.", "water": "With outer waters, a water molecule's chemical potential is the step from (H₂O)₁₂ to (H₂O)₁₃, by the means of about 16 searches of each. Without them, it's that of one molecule in the continuum, at 55.34 mol/L.", "properties": "Charges, spins and Wiberg's bond orders are of ωB97M-V's orbitals in SMD, in intrinsic atomic orbitals that are built on the free atoms' Hartree–Fock orbitals. The frontier levels are that calculation's too, where the lowest empty one is often a diffuse state, and the dipole is about the centre of mass.", "tests": "Of 464 species that were searched again with twice the starts, 13 came out over 14 kJ/mol lower with outer waters, which is 2.5 powers of ten in a constant, and 13 as much higher. The largest fall was 25 kJ/mol. Of 925 searches of outer waters on ions that had several, 1 ended over 25 kJ/mol above their middle one, or the lower of two. Such a stray is left out, but wouldn't be noticed in a complex with a ligand, which nearly always has only one. In 189 reactions with no outer waters, ωB97M-V/def2-QZVPPD was 2.9 kJ/mol from the main method on average (4.2% of their free energies' mean size). In 189 reactions with no outer waters, ωB97M-V by Psi4 was 0.9 kJ/mol from the main method on average (1.3% of their free energies' mean size).", "runs": "The runs below include those on rival forms, whose warnings needn't apply to the forms that are used."}, "results": [{"model": "with 12 outer waters", "equation": "[MoO₃(C₃H₂O₄)(H₂O)]²⁻ + C₃H₄O₄ ⇌ [MoO₂(C₃H₂O₄)(C₃H₃O₄)(OH)]²⁻ + H₂O", "known_error": "We found too few measured constants of this sort to check it. As a rough guide, this is the check of our binding constants. Against 553 binding constants that were measured, or follow from measured constants, ωB97M-V's values with 12 outer waters were 2.5 powers of ten off on average (50% of their mean size), with a mean error of +1.8.", "scatter": "Independent searches of one solute's outer waters scatter by about 6 kJ/mol, which here is a standard deviation of about 1.5 in the value.", "log₁₀ K of exchange": {"ωB97M-V": -2.2, "PBE0-D3(BJ)": -2.2, "r²SCAN-D4": -3.6}, "agreement": "The 3 methods agree in sign, and span 1.4, or 64% of ωB97M-V's value. They share the structures and the model of the water, whose errors aren't in that spread."}, {"model": "with no outer waters", "equation": "[MoO₃(C₃H₂O₄)(H₂O)]²⁻ + C₃H₄O₄ ⇌ [MoO₂(C₃H₂O₄)(C₃H₃O₄)(OH)]²⁻ + H₂O", "known_error": "We found too few measured constants of this sort to check it. As a rough guide, this is the check of our binding constants. Against 553 binding constants that were measured, or follow from measured constants, ωB97M-V's values with no outer waters were 9.3 powers of ten off on average (185% of their mean size), with a mean error of +9.3.", "log₁₀ K of exchange": {"ωB97M-V": 5.1, "PBE0-D3(BJ)": 6.2, "r²SCAN-D4": 6.3, "LC-ωPBE-D3(BJ)": 6.1}, "agreement": "The 4 methods agree in sign, and span 1.2, or 24% of ωB97M-V's value. They share the structures and the model of the water, whose errors aren't in that spread.", "in_another_continuum": {"ωB97M-V in C-PCM": 8.6}}], "free_energy's_parts_kJ_per_mol": {"ωB97M-V energy in a vacuum": -211.0, "ωB97M-V SMD solvation": 161.0, "B3LYP-D4 nuclear motion, with spin and symmetry": 21.1, "total with no outer waters": -28.9, "ωB97M-V change to the model with outer waters": 41.2, "total with 12 outer waters": 12.3}, "species": [{"species": "[MoO₃(C₃H₂O₄)(H₂O)]²⁻", "spin": "singlet", "coordination_number": 6, "shape": "distorted octahedral", "opposite_each_other": ["H₂O and O", "O and carboxyl O of C₃H₂O₄", "O and carboxyl O of C₃H₂O₄"], "bonds_to_the_centre": [{"donor": "carboxyl O of C₃H₂O₄", "B3LYP-D4_lengths_Å": [2.198, 2.2], "ωB97M-V_bond_orders": [0.29, 0.29]}, {"donor": "O", "B3LYP-D4_lengths_Å": [1.737, 1.744, 1.745], "ωB97M-V_bond_orders": [1.53, 1.5, 1.5]}, {"donor": "H₂O", "B3LYP-D4_lengths_Å": [2.436], "ωB97M-V_bond_orders": [0.15]}], "ωB97M-V_charges_e": {"Mo": 1.79, "C₃H₂O₄": -1.54, "O, on average": -0.78, "H₂O": 0.1}, "most_positive_proton": {"on": "O", "ωB97M-V_charge_e": 0.423, "B3LYP-D4_bond_length_Å": 0.971}, "ωB97M-V_levels_eV": {"highest filled": -9.71, "lowest empty": 0.841}, "ωB97M-V_dipole_D": 3.57, "ωB97M-V_SMD_solvation_energy_kJ_per_mol": -822.9, "B3LYP-D4_zero_point_energy_kJ_per_mol": 230.3, "symmetry_number": 1, "searched": {"relaxations by the learned potential": 1320, "constitutions ranked by DFT": 137, "forms that DFT began to relax": 29}, "other_forms": [{"form": "[MoO₃(C₃H₂O₄)]²⁻", "spin": "singlet", "shape": "trigonal bipyramidal", "donors": {"carboxyl O of C₃H₂O₄": 2, "O": 3}, "free_energy_above_it_with_no_outer_waters_kJ_per_mol": {"ωB97M-V": -4.7, "PBE0-D3(BJ)": -11.0, "r²SCAN-D4": -3.9, "LC-ωPBE-D3(BJ)": -8.5}}, {"form": "[MoO₃(C₃H₂O₄)(H₂O)]²⁻", "spin": "singlet", "shape": "octahedral", "donors": {"carboxyl O of C₃H₂O₄": 2, "O": 3, "H₂O": 1}, "free_energy_above_it_with_no_outer_waters_kJ_per_mol": {"ωB97M-V": 5.3, "PBE0-D3(BJ)": 5.1, "r²SCAN-D4": 3.1, "LC-ωPBE-D3(BJ)": 7.6}}], "its_clusters_with_outer_waters": [{"hydrogen_bonds_given_to_the_outer_waters": 2, "hydrogen_bonds_taken_from_them": 9, "ωB97M-V_charge_on_them_e": -0.41, "B3LYP-D4_bonds_to_the_centre_Å": {"carboxyl O of C₃H₂O₄": [2.169, 2.225], "O": [1.735, 1.739, 1.767], "H₂O": [2.279]}, "ωB97M-V_chemical_potential_less_that_with_no_outer_waters_kJ_per_mol": -30.3}]}, {"species": "C₃H₄O₄", "spin": "singlet", "the_ligands'_movable_protons_are_on": {"carboxyl O": 2}, "most_positive_proton": {"on": "O", "ωB97M-V_charge_e": 0.434, "B3LYP-D4_bond_length_Å": 0.977}, "ωB97M-V_most_negative_donor's_charge_e": -0.59, "ωB97M-V_levels_eV": {"highest filled": -10.992, "lowest empty": 0.852}, "ωB97M-V_dipole_D": 4.01, "ωB97M-V_SMD_solvation_energy_kJ_per_mol": -56.5, "B3LYP-D4_zero_point_energy_kJ_per_mol": 200.4, "symmetry_number": 1, "searched": {"relaxations by the learned potential": 352, "constitutions ranked by DFT": 2, "forms that DFT began to relax": 8}, "other_forms": [{"form": "C₃H₄O₄", "spin": "singlet", "the_ligands'_movable_protons_are_on": {"carboxyl O": 2}, "conformation": "closed by a hydrogen bond from an acidic OH to another of its oxygens", "free_energy_above_it_with_no_outer_waters_kJ_per_mol": {"ωB97M-V": -3.6, "PBE0-D3(BJ)": -7.9, "r²SCAN-D4": -8.0, "LC-ωPBE-D3(BJ)": -5.3}}], "forms_compared_with_outer_waters": {"about": "Each is from its own search, and as DFT left it. Their free energies are by ωB97M-V and the learned potential's vibrations, and are unsure by about 10 kJ/mol. ", "forms": [{"form": "C₃H₄O₄", "spin": "singlet", "the_ligands'_movable_protons_are_on": {"carboxyl O": 2}, "free_energy_kJ_per_mol": 0}, {"form": "C₃H₄O₄", "spin": "singlet", "the_ligands'_movable_protons_are_on": {"carboxyl O": 2}, "conformation": "closed by a hydrogen bond from an acidic OH to another of its oxygens", "free_energy_kJ_per_mol": 7}]}, "its_clusters_with_outer_waters": [{"hydrogen_bonds_given_to_the_outer_waters": 2, "hydrogen_bonds_taken_from_them": 4, "ωB97M-V_charge_on_them_e": 0.11, "ωB97M-V_chemical_potential_less_that_with_no_outer_waters_kJ_per_mol": 4.6}, {"hydrogen_bonds_given_to_the_outer_waters": 2, "hydrogen_bonds_taken_from_them": 5, "ωB97M-V_charge_on_them_e": 0.05, "ωB97M-V_chemical_potential_less_that_with_no_outer_waters_kJ_per_mol": -3.6}, {"hydrogen_bonds_given_to_the_outer_waters": 2, "hydrogen_bonds_taken_from_them": 3, "ωB97M-V_charge_on_them_e": 0.13, "ωB97M-V_chemical_potential_less_that_with_no_outer_waters_kJ_per_mol": 4.9}]}, {"species": "[MoO₂(C₃H₂O₄)(C₃H₃O₄)(OH)]²⁻", "spin": "singlet", "coordination_number": 6, "shape": "distorted octahedral", "opposite_each_other": ["O and carboxyl O of C₃H₂O₄", "O and carboxyl O of C₃H₃O₄", "OH and carboxyl O of C₃H₂O₄"], "bonds_to_the_centre": [{"donor": "carboxyl O of C₃H₂O₄", "B3LYP-D4_lengths_Å": [2.053, 2.17], "ωB97M-V_bond_orders": [0.46, 0.32]}, {"donor": "carboxyl O of C₃H₃O₄", "B3LYP-D4_lengths_Å": [2.316], "ωB97M-V_bond_orders": [0.21]}, {"donor": "O", "B3LYP-D4_lengths_Å": [1.708, 1.717], "ωB97M-V_bond_orders": [1.73, 1.66]}, {"donor": "OH", "B3LYP-D4_lengths_Å": [1.899], "ωB97M-V_bond_orders": [0.82]}], "ωB97M-V_charges_e": {"Mo": 1.85, "C₃H₃O₄": -0.75, "C₃H₂O₄": -1.39, "O, on average": -0.64, "OH": -0.44}, "the_ligands'_movable_protons_are_on": {"carboxyl O": 1}, "most_positive_proton": {"on": "O", "ωB97M-V_charge_e": 0.395, "B3LYP-D4_bond_length_Å": 1.017}, "ωB97M-V_levels_eV": {"highest filled": -9.942, "lowest empty": 0.123}, "ωB97M-V_dipole_D": 4.65, "ωB97M-V_SMD_solvation_energy_kJ_per_mol": -687.6, "B3LYP-D4_zero_point_energy_kJ_per_mol": 367.7, "symmetry_number": 0.5, "searched": {"relaxations by the learned potential": 616, "constitutions ranked by DFT": 64, "forms that DFT began to relax": 18}, "other_forms": [{"form": "[MoO₂(C₃H₂O₄)₂]²⁻", "spin": "singlet", "shape": "octahedral", "donors": {"carboxyl O of C₃H₂O₄": 4, "O": 2}, "free_energy_above_it_with_no_outer_waters_kJ_per_mol": {"ωB97M-V": -8.8, "PBE0-D3(BJ)": -4.1, "r²SCAN-D4": -1.8, "LC-ωPBE-D3(BJ)": -10.0}}], "B3LYP-D4_harmonic_wavenumbers_cm⁻¹": "24 35 38 49 72 90 102 124 130 142 156 192 201 232 246 273 283 300 325 327 368 415 434 448 465 482 543 632 646 661 673 694 717 752 795 884 909 940 946 960 965 968 975 988 1045 1177 1211 1281 1298 1306 1329 1344 1377 1415 1455 1477 1597 1622 1658 1748 2858 3062 3065 3124 3159 3266", "B3LYP-D4_atoms_Å": "Mo 0.000 0.000 0.000; O -5.706 3.160 2.516; C -5.041 2.550 1.692; O -5.571 2.153 0.549; C -3.574 2.240 1.933; C -2.852 1.340 0.940; O -1.682 0.990 1.248; O -3.434 1.005 -0.133; H -3.466 1.826 2.946; H -3.037 3.205 1.950; O -0.200 1.947 -0.936; C -0.123 3.166 -0.533; O -0.354 4.133 -1.273; C 0.242 3.415 0.924; C 1.227 2.444 1.542; O 1.092 1.178 1.279; O 2.110 2.848 2.301; H 0.606 4.440 1.048; H -0.696 3.319 1.498; O 1.296 -0.456 -1.015; O -1.440 -0.456 -1.150; O -0.060 -1.239 1.188; H -4.854 1.642 0.040; H -2.299 -0.012 -0.919", "forms_compared_with_outer_waters": {"about": "Each is from its own search, and as DFT left it. Their free energies are by ωB97M-V and the learned potential's vibrations, and are unsure by about 10 kJ/mol. ", "forms": [{"form": "[MoO₂(C₃H₂O₄)(C₃H₃O₄)(OH)]²⁻", "spin": "singlet", "shape": "octahedral", "donors": {"carboxyl O of C₃H₃O₄": 1, "carboxyl O of C₃H₂O₄": 2, "O": 2, "OH": 1}, "the_ligands'_movable_protons_are_on": {"carboxyl O": 1}, "free_energy_kJ_per_mol": 0}, {"form": "[MoO₂(C₃H₂O₄)₂]²⁻", "spin": "singlet", "shape": "octahedral", "donors": {"carboxyl O of C₃H₂O₄": 4, "O": 2}, "free_energy_kJ_per_mol": 5}]}, "its_clusters_with_outer_waters": [{"hydrogen_bonds_given_to_the_outer_waters": 0, "hydrogen_bonds_taken_from_them": 8, "ωB97M-V_charge_on_them_e": -0.43, "B3LYP-D4_bonds_to_the_centre_Å": {"carboxyl O of C₃H₂O₄": [2.073, 2.159], "carboxyl O of C₃H₃O₄": [2.28], "O": [1.707, 1.717], "OH": [1.9]}, "ωB97M-V_chemical_potential_less_that_with_no_outer_waters_kJ_per_mol": 3.7}], "the_first_cluster's_B3LYP-D4_atoms_Å": "Mo 0.000 0.000 0.000; O -4.403 4.160 3.440; C -4.060 3.373 2.565; O -4.925 2.943 1.671; C -2.632 2.870 2.474; C -2.298 1.839 1.408; O -1.125 1.379 1.425; O -3.181 1.501 0.567; H -2.344 2.473 3.460; H -1.982 3.747 2.312; O 0.161 1.918 -0.977; C 0.682 3.049 -0.703; O 0.657 4.002 -1.508; C 1.320 3.236 0.659; C 2.079 2.040 1.197; O 1.551 0.858 1.074; O 3.157 2.211 1.772; H 1.973 4.115 0.660; H 0.492 3.423 1.365; O 0.999 -0.733 -1.174; O -1.660 -0.079 -0.922; O -0.195 -1.204 1.208; H -4.437 2.302 1.052; H -2.392 0.429 -0.472; O 2.028 1.438 -4.665; H 1.514 0.596 -4.780; H 2.577 1.525 -5.459; O 2.864 -3.465 2.748; H 2.666 -3.963 3.555; H 2.630 -2.526 2.963; O 4.377 0.716 3.734; H 3.994 1.277 3.019; H 4.352 1.270 4.529; O 0.434 -0.764 -4.699; H 0.151 -1.078 -5.571; H -0.359 -0.300 -4.317; O 3.184 1.036 -2.140; H 2.506 0.455 -1.752; H 2.843 1.215 -3.044; O -0.160 3.062 -4.013; H 0.650 2.591 -4.310; H 0.085 3.432 -3.134; O 2.181 -0.864 3.259; H 1.956 -0.391 2.431; H 2.979 -0.381 3.583; O 0.890 -3.813 0.795; H 0.456 -2.942 0.875; H 1.604 -3.771 1.471; O 1.869 6.432 -1.037; H 1.445 5.550 -1.167; H 2.305 6.363 -0.175; O -0.082 -0.069 4.676; H 0.041 -0.327 5.601; H 0.738 -0.373 4.222; O -2.479 5.150 5.221; H -3.167 4.809 4.608; H -2.934 5.818 5.754; O -1.583 0.692 -3.611; H -1.605 0.468 -2.655; H -1.138 1.571 -3.670"}], "run_times": ["a search by a learned potential (OrbMol-v2, with a cheap continuum), with single points by B3LYP-D4 in C-PCM water in PySCF (22 atoms): 228 s on 16 vCPUs (Intel Xeon).", "relaxation of the likeliest forms by B3LYP-D4 in C-PCM water, in PySCF, 6 runs (16 to 19 atoms): 140 to 499 s each on 8 vCPUs (AMD EPYC, Intel Xeon).", "a search by a learned potential (OrbMol-v2, with a cheap continuum), with single points and forces by B3LYP-D4 in C-PCM water in PySCF, 3 runs (22 to 30 atoms): 315 to 1,173 s each on 16 vCPUs (AMD EPYC, Intel Xeon).", "a search by a learned potential (OrbMol-v2, with a cheap continuum and a closed-shell stand-in for the centre), with single points by B3LYP-D4 in C-PCM water in PySCF (22 atoms): 294 s on 16 vCPUs (Intel Xeon).", "a search by a learned potential (OrbMol-v2, with a cheap continuum and a closed-shell stand-in for the centre), with single points and forces by B3LYP-D4 in C-PCM water in PySCF, 3 runs (22 to 30 atoms): 297 to 1,781 s each on 16 vCPUs (AMD EPYC, Intel Xeon).", "a search by a learned potential (OrbMol-v2, with a cheap continuum), with single points by B3LYP-D4 in C-PCM water in PySCF, 2 runs (3 to 11 atoms): 18 to 197 s each on 8 vCPUs (AMD EPYC).", "relaxation of the likeliest forms by B3LYP-D4 in C-PCM water, in PySCF, 3 runs (3 to 11 atoms): 17 to 144 s each on 4 vCPUs (AMD EPYC).", "vibrations by B3LYP-D4 in C-PCM water, in PySCF, 3 runs (3 to 11 atoms): 5 to 209 s each on 4 vCPUs (AMD EPYC).", "def2-TZVPD single points in PySCF, in four functionals in SMD water, and in ωB97M-V also in C-PCM and a vacuum, 14 runs (3 to 19 atoms): 11 to 946 s each on 4 vCPUs (AMD EPYC, Intel Xeon).", "vibrations by B3LYP-D4 in C-PCM water, in PySCF, 5 runs (13 to 24 atoms): 184 to 1,447 s each on 16 vCPUs (AMD EPYC, Intel Xeon).", "a search for forms with more bound waters by a learned potential (OrbMol-v2, with a cheap continuum), with single points by B3LYP-D4 in C-PCM water in PySCF, 2 runs (19 to 27 atoms): 63 to 114 s each on 8 vCPUs (AMD EPYC, Intel Xeon).", "a search of outer waters by a learned potential (OrbMol-v2, with a cheap continuum), 10 runs (47 to 60 atoms): 768 to 1,307 s each on 32 vCPUs (AMD EPYC, Intel Xeon).", "relaxation with outer waters by B3LYP-D4 in C-PCM water, in PySCF, 10 runs (47 to 52 atoms): 398 to 1,911 s each on 16 vCPUs (AMD EPYC, Intel Xeon).", "a search of outer waters by a learned potential (OrbMol-v2, with a cheap continuum), with a closed-shell stand-in for the centre, 4 runs (52 to 60 atoms): 1,094 to 1,617 s each on 32 vCPUs (AMD EPYC, Intel Xeon).", "def2-TZVPD single points in PySCF, in three functionals in SMD water, 4 runs (52 to 60 atoms): 994 to 1,664 s each on 32 vCPUs (AMD EPYC, Intel Xeon).", "vibrations with outer waters by B3LYP-D4 in C-PCM water, in PySCF, 9 runs (47 to 60 atoms): 1,729 to 6,984 s each on 32 vCPUs (AMD EPYC, Intel Xeon).", "a search by a learned potential (OrbMol-v2, with a cheap continuum), with single points and forces by B3LYP-D4 in C-PCM water in PySCF (11 atoms): 156 s on 8 vCPUs (AMD EPYC).", "def2-TZVPD single points in PySCF, in three functionals in SMD water, 6 runs (47 atoms): 655 to 1,094 s each on 16 vCPUs (AMD EPYC, Intel Xeon).", "relaxation of the likeliest forms by B3LYP-D4 in C-PCM water, in PySCF, 2 runs (27 atoms): 930 to 1,049 s each on 16 vCPUs (AMD EPYC).", "def2-TZVPD single points in PySCF, in four functionals in SMD water, and in ωB97M-V also in C-PCM and a vacuum, 6 runs (21 to 27 atoms): 990 to 1,726 s each on 8 vCPUs (AMD EPYC, Intel Xeon).", "relaxation with outer waters by B3LYP-D4 in C-PCM water, in PySCF, 4 runs (57 to 60 atoms): 1,416 to 2,161 s each on 32 vCPUs (AMD EPYC)."]}